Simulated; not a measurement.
{"formula": "Li3HfV2S6", "space_group": "C2/m", "property": "effective masses", "method": {"name": "r²SCAN without spin–orbit coupling or phonons, as the bare bands' conductivity masses, averaged over each edge's carriers at 300 K", "program": "The DFT code and BoltzTraP2 26.3.1"}, "notes": ["A carrier's mass is the harmonic mean over directions.", "The distance to the next band is the least at one k-point, among the states within 0.1 eV of the edge.", "The masses are averaged over magnetic domains.", "The moments are held in their order, which a real crystal may have lost at 300 K. Another order, even of nearly the same energy, can halve or double a heavy mass.", "Values are capped at 50 mₑ. A heavier mass is only rough, and the interpolation's noise can make it far too light.", "The remaining notes are on the crystal's structure and ground state.", "r²SCAN can choose the wrong magnetic order, or give one to a crystal that really has none."], "caution": "Some of these results are doubtful; see the notes after them.", "structure": {"cell": {"a": 6.212, "b": 10.578, "c": 6.444, "beta": 108.79}, "sites": [["Li", "2a", 0, 0, 0], ["Li", "4g", 0, 0.3287, 0], ["Hf", "2d", 0, 0.5, 0.5], ["V", "4h", 0, 0.157, 0.5], ["S", "4i", 0.2444, 0, 0.7422], ["S", "8j", 0.2551, 0.1708, 0.2676]], "relaxed_in": "r²SCAN", "starting_structure": "a calculated one from the Alexandria database"}, "values": {"electron_mass_mₑ": 26, "electron_masses_by_direction_mₑ": {"along b": 14, "at 6° from a": 30, "at 6° from the normal to the ab plane": "over 50"}, "electron_density_of_states_mass_mₑ": 13, "effective_density_of_conduction_states_at_300_K_per_cm3": 1.1e+21, "distance_to_the_next_conduction_band_of_its_spin_eV": 0.82, "hole_mass_mₑ": 2.8, "hole_masses_by_direction_mₑ": {"at 16° from a": 1.7, "along b": 3.9, "at 16° from the normal to the ab plane": 4.4}, "hole_density_of_states_mass_mₑ": 2.8, "effective_density_of_valence_states_at_300_K_per_cm3": 1.2e+20, "distance_to_the_next_valence_band_of_its_spin_eV": 0.09}, "ground_state": {"method": "r²SCAN", "program": "dft", "energy_above_hull_meV_per_atom": 0, "magnetic_order": "antiferromagnetic"}, "notes_on_the_results": {"notes": ["Electrons: 13.9 mₑ along b, 29.7 at 6° from a and 100 at 6° from the normal to the ab plane, with a harmonic mean of 26.0. Their density-of-states mass, with all bands and valleys, is 12.7 mₑ. At the edge's own wavevector, the next band of its spin lies 1.06 eV higher. Among the states within 0.1 eV of the edge, that vertical distance falls to about 0.82 eV.", "The gap of these bands, 0.42 eV, is well under HSE06's, 1.15, but HSE06 can overstate the gaps of such compounds, so either may be the nearer.", "The real crystal may be a metal, without these band edges.", "The magnetic cell is twice as large as the crystal's primitive cell. That folds the bands, so the next band can be the same one, brought from another wavevector.", "The remaining notes are on the crystal's structure and ground state.", "In its magnetic order, a distortion strains the crystal by up to 0.3% and shifts atoms by up to 0.02 Å, which is averaged out in the structure that is given.", "Without a U, the gap in r²SCAN of a compound with moments on an open d shell can be several times too narrow."], "on_the_method": {"known_error": "We have no test on magnets or on bands as narrow as its electrons', whose masses depend strongly on the functional, and whose real carriers often hop as small polarons."}}, "run_times": {"this_property": ["r²SCAN single point with band energies, 5 runs (24 atoms, 96 k-points, spin-polarised): from 19 s (bands at 32 k-points) to 64 s (bands at 280 k-points) on 16 vCPUs (AMD EPYC), summing to 3.3 min.", "BoltzTraP2, band interpolation and Boltzmann transport (24 atoms, 10 bands, 358 irreducible k-points): 6 s on 4 vCPUs (AMD EPYC).", "Together these used 54 vCPU-minutes."]}}